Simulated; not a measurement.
{"formula": "Sr3Co(CN)3", "space_group": "P6_3/m", "property": "electronic permittivity and Born charges", "method": {"name": "HSE06 perturbation theory, with the ions held, on the structure from r²SCAN", "program": "dft", "known_error": "In our tests of HSE06 on 19 crystals without moments, the electronic permittivity was typically 2% from the measured one, and at worst 35% too low."}, "notes": ["Those differ slightly, which adds to the error of any difference between the runs, and can by itself fail a check.", "The indices and the reflectance, at normal incidence, hold well below the gap and above the vibrations, and the polarisability is by Clausius and Mossotti's relation. A single permittivity is a mean over directions, and the single index and the reflectance follow from the mean electronic permittivity. The principal indices are listed lowest first, and the birefringence is their spread.", "Tensors have x along a and y in the plane of a and b, and a Born tensor is that of the atom at its site's listed position, with a row for each direction of the field.", "The structure's stability wasn't tested in HSE06.", "The remaining notes are on the crystal's structure and ground state.", "The gap in r²SCAN is typically 20 to 30% too narrow, by our tests."], "caution": "Some of these results are doubtful; see the notes after them.", "structure": {"cell": {"a": 8.68, "c": 5.389}, "sites": [["Sr", "6h", 0.372, 0.0655, 0.25], ["Co", "2c", "1/3", "2/3", 0.25], ["C", "6h", 0.1492, 0.6957, 0.25], ["N", "6h", 0.0236, 0.7248, 0.25]], "relaxed_in": "r²SCAN", "starting_structure": "a calculated one from the Materials Project"}, "values": {"electronic_permittivity": 5.43, "refractive_index": 2.33, "principal_refractive_indices": [2.193, 2.396, 2.396], "birefringence": 0.203, "reflectance_below_the_gap": 0.16, "electronic_polarisability_Å3_per_formula_unit": 25.0, "electronic_permittivity_tensor": [[5.74, 0, 0], [0, 5.74, 0], [0, 0, 4.81]], "born_charges_e": [{"site": "Sr", "mean": 2.38, "tensor": [[1.61, -0.98, 0], [-1.36, 3.15, 0], [0, 0, 2.38]]}, {"site": "Co", "mean": -3.61, "tensor": [[-3.48, -0.03, 0], [0.03, -3.48, 0], [0, 0, -3.85]]}, {"site": "C", "mean": 1.69, "tensor": [[4.26, -0.79, 0], [-0.09, 0.34, 0], [0, 0, 0.48]]}, {"site": "N", "mean": -2.87, "tensor": [[-5.51, 0.1, 0], [-0.24, -1.53, 0], [0, 0, -1.58]]}]}, "ground_state": {"method": "r²SCAN", "program": "dft", "energy_above_hull_meV_per_atom": 0, "magnetic_order": "none"}, "notes_on_the_results": {"notes": ["The field's k-mesh was a little too coarse. So HSE06's response is corrected by two thirds of the change that r²SCAN shows from that mesh to a converged one, since HSE06's electronic permittivity changed by about that share in our tests. Uncorrected, the mean electronic permittivity is 5.33.", "Where the gap without exact exchange is narrow or closed, as it is here, HSE06's electronic permittivity can be far off."]}, "run_times": {"this_property": ["HSE06 single point (20 atoms, 16 k-points): 19 s on 16 vCPUs (AMD EPYC).", "HSE06 DFPT permittivity and Born charges with their ground state (20 atoms, 16 k-points): 11 min on 16 vCPUs (AMD EPYC).", "r²SCAN DFPT permittivity and Born charges with their ground state (20 atoms, 16 k-points): 45 s on 16 vCPUs (AMD EPYC).", "r²SCAN DFPT permittivity and Born charges with their ground state (20 atoms, 45 k-points, 45-point k-mesh for the density and further k-points of its own for the field's response): 19 s on 16 vCPUs (AMD EPYC).", "Together these used 3.3 vCPU-hours."]}}